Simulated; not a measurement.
{"film": "amorphous Ga–Zn oxide (Ga:Zn = 2:1)", "defect": "an oxygen vacancy", "method": "Plane-wave PAW DFT in VASP 6.6.1, with the potentials In_d, Ga_d_GW, Zn, O and H, at 450 eV, in a periodic amorphous cell of about 72 metal atoms, made self-consistent at the one k-point (¼, ¼, ¼). Each run begins with a rough one in PBEsol, which in a charged cell gives a BRMIX warning, as it starts from neutral atoms. Every run is a single point at a structure that r²SCAN relaxed in our DFT code, in a cell that a learned potential had quenched. A defect's structure is a minimum from a search about one site. It needn't be the lowest there, nor its charge the stable one. The cell has one defect for about 100 O, and a uniform background cancels any charge. Its O are matched to the perfect film's by the least movement, which also names any vacant site, and a distance from the defect is from the nearest of that site and its H. r²SCAN and LAK are meta-GGAs, and HSE06 is a screened hybrid. A quadrupole coupling, as NMR sees it, is C_Q = eQV_zz/h, where V_zz is the largest principal value in size of the electric field gradient at the nucleus, with the atoms at rest and no spin. η is that tensor's asymmetry, from 0 to 1, and near 1 the sign of C_Q means little. Q is 2.85783 for ²H, −25.58 for ¹⁷O, 772 for ¹¹⁵In, 107 for ⁷¹Ga and 122 for ⁶⁷Zn, in mb (Pyykkö, Mol. Phys. 116, 1328, 2018), the last good to 8%. The cores are frozen, so their polarisation is left out. The atoms described are any H, any hydroxyl's O, the nearest metal to any H on metal and, where electrons are trapped, the nearby metal or pair of metals whose spheres gain most s electrons in r²SCAN. Beside an H, those must also match the metals that hold the electrons in our DFT code. If that leaves no O or no metal, the most changed one is added, which is that within 4 Å whose 1s level the defect moves most, up or down. In, Ga and Zn count as bonded to O within 2.65, 2.35 and 2.5 Å, and to H within 2.45, 2.2 and 2.25, and H to O within 1.3.", "film's_making": "The film is modelled by 8 cubic, periodic and stoichiometric cells of 168 atoms, with no surface and no hydrogen of their own. A learned potential cooled each from a melt, at 10 K/ps from 1,900 to 700 K, at no pressure. r²SCAN relaxed the cells to zero pressure, though a cube keeps a shear stress of about 1 GPa, and aged them: it put a vacancy (neutral, and +2) or a proton at each O, or a hydride beside each metal atom, relaxed, undid that and relaxed again, and kept any form that was over 0.04 eV lower with no O–O or metal–metal bond. A wider search can still find lower ones. A sputtered or ALD film isn't made so, and its structure may differ.", "known_errors": "Against PySCF's r²SCAN with all electrons in 11 small molecules, the gradients at In, Ga and Zn were on average 10 to 12% too small with the usual potentials, and 2 to 4% with semicore ones, which free the next s and p shells. With either they were about 4% too small at O, and 3% too large at H. In four cells of amorphous InGaZnO₄, semicore potentials raised In's by 10%, Ga's by 9% and Zn's by 4%. No value here is corrected for that. In five defects' cells with the usual potentials, a cutoff of 600 eV or four k-points moved an element's in r²SCAN by under 1% on average. No larger cell was tried, and no second code has repeated a film.", "lab_check": "Against seven measured couplings of Zn, Ga and O in crystalline oxides and hydroxides, r²SCAN's median miss was 20%, which misses our bar of 15%, LAK's 20% and HSE06's 18%. r²SCAN's were 20 to 26% too small at three Ga, 43% at the one Zn, and up to 17% too large at three O. With semicore potentials, which we tried afterwards, its median miss was 18%. We found none at In or H, or in a film.", "series": "Quadrupole couplings: oxygen vacancies in amorphous Ga–Zn oxide (Ga:Zn = 2:1)", "cell": {"name": "cell 4, site 160", "atoms_with_no_defect": "Ga48 Zn24 O96", "side_Å": 12.8, "film's_density_g/cm³": 5.08}, "charge": "0", "metals_about_the_vacant_site_in_the_perfect_film": "Ga2Zn", "atoms_within_4_Å_of_the_defect_or_described_below,_by_their_numbers_in_this_cell,_xyz_in_Å": "the vacant site: 0.00 0.00 0.00; Ga 5: 0.32 0.91 -0.77; Ga 38: 0.87 -0.62 1.05; O 149: -0.80 1.03 -2.17; O 157: 0.28 -2.38 1.00; O 142: -0.13 2.61 0.16; Zn 52: -2.63 -0.46 0.30; O 158: 2.09 1.12 -1.61; O 110: 2.75 -0.69 0.77; O 101: -1.97 -0.78 2.05; O 97: 0.64 -0.35 2.91; O 122: -2.81 1.30 -0.38; O 79: -2.50 -2.10 -0.64; Ga 23: -1.99 2.83 0.26; O 90: -0.26 -1.75 -3.02; Zn 53: -1.46 -2.67 1.84; Ga 33: -1.42 -2.66 -2.01; Ga 15: 1.18 3.18 1.39; Ga 28: 0.89 -3.65 -0.10; Zn 64: 3.44 -1.55 -0.86; Ga 29: -0.12 1.08 -3.82; O 115: 2.86 2.59 0.95", "about_this_form": ["The film doesn't go back once this defect is undone, so its changes include a lasting rearrangement."], "nuclei": [{"nucleus": "¹⁷O of atom 79", "is": "the most changed O within 4 Å", "neighbours_(and_how_many_O_each_metal_has)": "Ga at 1.83 Å (4 O), Zn at 1.89 Å (3 O), Zn at 2.06 Å (4 O)", "from_the_defect_Å": 3.32, "in_the_perfect_film": "Ga at 1.81 Å (4 O), Zn at 1.93 Å (4 O), Zn at 2.01 Å (4 O)", "moved_from_there_Å": 0.14, "in_the_perfect_film_in_r²SCAN": {"C_Q_MHz": 5.44, "η": 0.31}, "C_Q_MHz": {"r²SCAN": 5.36, "LAK": 5.1, "HSE06": 5.49}, "η": {"r²SCAN": 0.61, "LAK": 0.6, "HSE06": 0.63}}, {"nucleus": "⁷¹Ga of atom 5", "is": "a metal with a share of the trapped electrons", "neighbours": "O at 1.79, 1.97 and 1.99 Å; nearest metal Ga at 2.44 Å", "from_the_defect_Å": 1.23, "in_the_perfect_film": "O at 1.79, 1.82, 1.89 and 1.90 Å; nearest metal Ga at 3.06 Å", "moved_from_there_Å": 0.61, "s_electrons_gained_in_r²SCAN": 0.1, "in_the_perfect_film_in_r²SCAN": {"C_Q_MHz": -23.5, "η": 0.23}, "C_Q_MHz": {"r²SCAN": -39.2, "LAK": -40.3, "HSE06": -41.1}, "η": {"r²SCAN": 0.05, "LAK": 0.06, "HSE06": 0.05}}, {"nucleus": "⁷¹Ga of atom 38", "is": "a metal with a share of the trapped electrons", "neighbours": "O at 1.85, 1.89 and 1.91 Å; nearest metal Ga at 2.44 Å", "from_the_defect_Å": 1.5, "in_the_perfect_film": "O at 1.83, 1.84, 1.85 and 1.87 Å; nearest metal Zn at 3.08 Å", "moved_from_there_Å": 0.38, "s_electrons_gained_in_r²SCAN": 0.1, "in_the_perfect_film_in_r²SCAN": {"C_Q_MHz": 11.2, "η": 0.5}, "C_Q_MHz": {"r²SCAN": -21.6, "LAK": -22.9, "HSE06": -22.5}, "η": {"r²SCAN": 0.36, "LAK": 0.34, "HSE06": 0.35}}], "other_atoms_within_4_Å": {"columns": "the atom (and its neighbours), its distance from the defect in Å, C_Q in MHz in the perfect film in r²SCAN, the same here in r²SCAN, LAK and HSE06, and η here in r²SCAN", "rows": ["O 149 (Ga2) 2.53 4.45 -4.91 -4.58 -5.13 0.95", "O 157 (Ga2Zn) 2.60 5.45 5.23 4.85 5.44 0.46", "O 142 (Ga3) 2.61 4.88 5.46 5.09 5.67 0.75", "Zn 52 (3 O, was 4 O) 2.69 17.1 49.5 50.5 50.2 0.07", "O 158 (Ga3) 2.87 5.99 5.84 5.53 6.00 0.21", "O 110 (Ga2Zn) 2.94 5.22 5.32 4.96 5.52 0.70", "O 101 (GaZn2) 2.95 5.20 4.60 4.37 4.72 0.80", "O 97 (Ga3) 3.00 6.18 5.59 5.21 5.80 0.29", "O 122 (Ga2Zn) 3.12 6.25 6.90 6.57 7.04 0.27", "Ga 23 (4 O) 3.48 9.9 11.2 11.2 11.7 0.24", "O 90 (Ga2) 3.50 4.92 -5.09 -4.80 -5.29 0.85", "Zn 53 (4 O) 3.56 8.8 10.3 10.6 10.8 0.93", "Ga 33 (4 O) 3.62 -31.1 -29.0 -28.9 -30.3 0.75", "Ga 15 (4 O) 3.66 17.2 -12.6 -12.6 -13.1 0.42", "Ga 28 (4 O) 3.76 11.6 10.0 10.1 10.5 0.81", "Zn 64 (4 O) 3.87 29.8 27.5 27.8 27.9 0.57", "Ga 29 (4 O) 3.97 18.2 -17.8 -17.9 -18.7 0.49", "O 115 (Ga2Zn) 3.98 6.06 5.96 5.52 6.16 0.28"]}, "run_times": ["r²SCAN ground state, with core levels and field gradients, in VASP, 2 runs (167 to 168 atoms): 528 to 762 s each on 16 vCPUs (AMD EPYC).", "LAK ground state, with core levels and field gradients, in VASP (167 atoms): 578 s on 16 vCPUs (AMD EPYC).", "HSE06 ground state, with core levels and field gradients, in VASP (167 atoms): 2,081 s on 16 vCPUs (Intel Xeon)."]}